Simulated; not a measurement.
{"film": "amorphous GeS₂", "guest": "Mo", "method": "Plane-wave PAW DFT in our DFT code, at Γ, in fixed periodic cells with one added atom of the guest. Many starts were proposed by a learned potential, and r²SCAN found every structure here, with a cutoff of 330 eV, coarse grids and a held total spin. Energies are single points at those structures, with a free spin and the program's search for lower electronic states, in r²SCAN, r²SCAN+rVV10 and PBEsol at 570 eV, and in HSE06 and DD-PBE0 at 510 eV. (The cutoffs are smooth, and the program's warnings quote their upper ends, 10% higher.) Another method may prefer another site, spin or path than r²SCAN's. DD-PBE0 is PBE0 with 1/ε∞ of exact exchange, here 0.23. A full shell with a wide gap was tested for a magnetic state only in r²SCAN. There is no spin–orbit coupling, and no thermal or zero-point term. A cell's highest filled and lowest empty Kohn–Sham levels are given where they lie at the guest, shifted for its images, which can put them outside the gap.", "cells": "The film is modelled by 6 periodic cells, with no surface, which were chosen from 10 for a low energy and a wide gap. First a learned NEP potential quenched them from the melt at a median rate of about 0.5 K/ps under 0.3 GPa, and the learned PET-MAD-S 1.6 annealed those. r²SCAN, in an earlier build of our DFT code, then aged each by keeping whichever of over 100 local disturbances lowered it, and r²SCAN+rVV10 relaxed it to zero stress. This record uses 2 of them. ", "check_against_measurements": "We found no measured energy of solution or charge level to check these against. In As₂Se₃, cells with Cu, Ag or Au are stablest at −1 at mid-gap, while tracers of all three drift as about +1 in the real glass. In HSE06, +1 lies under 0.1 eV higher (4% of the gap or less). The guest's Bader charge is nearly the same at both, so the glass holds the two further electrons. Ten ions' bonds in silica, two silicate glasses and As₂Se₃ were a mean of 3.7% from those in X-ray absorption, and mostly too long, which missed our mark of 3%. The measured ions have compensating charges nearby, which these lack, and six are in a glass of another composition.", "known_errors": "Cells scatter by a median 0.14 eV, and in 10 trials another seed's first search moved the stablest energy by a mean of 0.15 eV (each about 6% of a typical one), and at worst by 0.65 eV. In cells four times as large, 9 energies at charge +1 moved by a mean of 0.02 eV (about 1%), 16 at +2 by 0.10 eV (2%), and 10 at higher charges by 0.25 eV (5%), and at worst by 0.53 eV. About a tenth of charged sites have a potential that is centred away from the guest, and can be further off. VASP's r²SCAN, at the same structures, differed from 21 energies of solution by a mean of 0.04 eV (1.5%). A search twice as hard found a site over 0.1 eV lower for 16 of 81 charges, and ended that much higher for 3. Real films have rarer and deeper sites, and other defects, than a few small cells do, and their density may differ.", "film_alone": {"atoms_in_a_cell": {"Ge": 34, "S": 68}, "density_g_per_cm3": 2.77, "r²SCAN_permittivity_at_Γ_as_a_median_of_three_cells": {"static": 6.29, "optical": 4.33}, "flaws_summed_over_these_cells": {"Ge with 2 bonds": 3, "Ge with 3 bonds": 2}}, "definitions": "An energy of solution is that of moving one atom from its own crystal (bcc Mo, relaxed in each semilocal method on a dense mesh), or from the vacuum, to the lowest site found in a cell. Any electrons go to or from the middle of that method's gap. A real contact sets another Fermi level, and each eV higher adds the charge × 1 eV, so a negative energy needn't mean that the metal dissolves. A charge is the whole cell's, and needn't be the guest's oxidation state. Its images are corrected by Kumagai and Oba's scheme. Charges from 0 to +4 were tried. A learned potential relaxed over 100 starts in a cell, in its voids and its bonds, and at each charge r²SCAN relaxed the lowest few and some others. The guest replaces no atom, so a slow reaction with the film could end lower. A charge has values only if r²SCAN leaves no loose electron, hole or spin in the film in at least half of the cells, though the film's own bonds may take up or give a pair of electrons. A level under 0 or over the gap lies in a band. Two of the film's atoms count as bonded up to 0.33 Å over their covalent radii's sum, unless both are Si, Ge, B or P and they share two or more N, O or C neighbours. A bond is listed as broken or made only if their distance also changes by over 0.5 Å, and a metal's contacts with metals, Si or Ge aren't listed.", "stablest_charge_at_mid-gap": {"r²SCAN": "0", "r²SCAN+rVV10": "0", "PBEsol": "0", "HSE06": "0", "DD-PBE0": "0"}, "its_mean_energy_of_solution_eV": {"from_its_crystal": {"r²SCAN": -0.46, "r²SCAN+rVV10": -0.42, "PBEsol": -0.51}, "from_the_free_atom": {"r²SCAN": -6.07, "r²SCAN+rVV10": -6.41, "PBEsol": -7.63, "HSE06": -5.58, "DD-PBE0": -5.64}}, "references'_moments_μB": {"the_free_atom": 6.0}, "methods_agree_on": {"the_stablest_charge": true, "the_sign_from_its_crystal": true, "the_sign_from_the_free_atom": true}, "by_charge": {"0": {"mean_from_its_crystal_eV": {"r²SCAN": -0.46, "r²SCAN+rVV10": -0.42, "PBEsol": -0.51}, "mean_from_the_free_atom_eV": {"r²SCAN": -6.07, "r²SCAN+rVV10": -6.41, "PBEsol": -7.63, "HSE06": -5.58, "DD-PBE0": -5.64}, "r²SCAN_lowest_sites": {"cell 1": {"from_its_crystal_eV": -0.6, "film's_bonds_changed": {"broken": {"Ge–S": 5, "S–S": 1}, "made": {"Ge–S": 5, "Ge–Ge": 1}}, "neighbours_Å": "S 2.15, S 2.33, S 2.36, S 2.39, S 2.49", "guest's_Bader_charge_e": 1.46, "cell's_moment_μB": 0, "highest_filled_level": {"share_on_the_guest": 0.46}, "lowest_empty_level": {"share_on_the_guest": 0.43}, "atoms_within_3.6_Å_of_the_guest_xyz": "S 1.81 0.57 1.03; S -1.40 1.85 -0.24; S -0.17 -2.06 -1.13; S 0.75 0.56 -2.19; S -1.42 -1.09 1.73; Ge -0.95 -3.01 0.67; Ge 2.48 1.82 -1.10; Ge -0.27 2.62 -2.26"}, "cell 2": {"from_its_crystal_eV": -0.31, "film's_bonds_changed": {"broken": {"Ge–S": 1, "S–S": 1}, "made": {"Ge–S": 1}}, "neighbours_Å": "S 2.07, S 2.39, S 2.41, S 2.46, S 2.47", "guest's_Bader_charge_e": 1.4, "cell's_moment_μB": 0, "atoms_within_3.6_Å_of_the_guest_xyz": "S -1.51 1.42 0.11; S 1.72 0.96 -1.36; S 1.58 0.53 1.73; S -1.00 -2.08 0.87; S -0.58 -1.22 -2.07; Ge -0.23 -3.13 -0.99; Ge 3.32 0.79 0.20"}}}, "+1": {"mean_from_its_crystal_eV": {"r²SCAN": 0.08, "r²SCAN+rVV10": 0.09, "PBEsol": 0.57}, "mean_from_the_free_atom_eV": {"r²SCAN": -5.54, "r²SCAN+rVV10": -5.89, "PBEsol": -6.55, "HSE06": -5.23, "DD-PBE0": -5.25}, "r²SCAN_lowest_sites": {"cell 1": {"from_its_crystal_eV": -0.1, "charge_correction_in_that_eV": 0.21, "film's_bonds_changed": {"broken": {"Ge–S": 1, "S–S": 1}, "made": {"Ge–S": 2}}, "neighbours_Å": "S 2.39, S 2.45, S 2.47, S 2.58, S 2.61, S 2.69", "guest's_Bader_charge_e": 1.41, "cell's_moment_μB": 3.0, "guest's_Hirshfeld_moment_μB": 2.24, "highest_filled_level": {"share_on_the_guest": 0.35}, "atoms_within_3.6_Å_of_the_guest_xyz": "S 0.66 2.01 -1.12; S 1.91 -1.23 -0.94; S 1.48 0.09 1.98; S -1.39 -2.09 0.58; S -1.07 -0.46 -2.34; S -1.65 1.81 1.11; Ge 2.44 0.87 -1.68; Ge -1.86 -2.51 -1.59"}, "cell 2": {"from_its_crystal_eV": 0.26, "charge_correction_in_that_eV": 0.25, "film's_bonds_changed": {"broken": {"Ge–S": 2}, "made": {"Ge–S": 1}}, "neighbours_Å": "S 2.36, S 2.43, S 2.50, S 2.52, S 2.55", "guest's_Bader_charge_e": 1.39, "cell's_moment_μB": 3.0, "guest's_Hirshfeld_moment_μB": 2.29, "lowest_empty_level": {"share_on_the_guest": 0.35}, "atoms_within_3.6_Å_of_the_guest_xyz": "S -0.15 1.57 1.75; S 0.31 -2.22 0.95; S -2.44 -0.55 -0.12; S 2.51 0.08 -0.17; S -0.51 1.96 -1.55; Ge -0.08 3.23 0.32; Ge -2.69 1.23 -1.51; Ge 2.65 -1.89 1.37"}}}, "+2": {"mean_from_its_crystal_eV": {"r²SCAN": 1.19, "r²SCAN+rVV10": 1.2, "PBEsol": 1.52}, "mean_from_the_free_atom_eV": {"r²SCAN": -4.43, "r²SCAN+rVV10": -4.79, "PBEsol": -5.6, "HSE06": -4.03, "DD-PBE0": -4.06}, "r²SCAN_lowest_sites": {"cell 1": {"from_its_crystal_eV": 1.16, "charge_correction_in_that_eV": 0.84, "film's_bonds_changed": {"broken": {"Ge–S": 1, "S–S": 1}, "made": {"Ge–S": 1}}, "neighbours_Å": "S 2.27, S 2.39, S 2.46, S 2.59, S 2.68, S 2.69", "guest's_Bader_charge_e": 1.52, "cell's_moment_μB": 2.0, "guest's_Hirshfeld_moment_μB": 1.73, "lowest_empty_level": {"share_on_the_guest": 0.37}, "atoms_within_3.6_Å_of_the_guest_xyz": "S 0.65 1.91 -1.03; S 1.41 0.03 1.93; S 1.85 -1.28 -0.98; S -1.45 -2.08 0.50; S -1.74 1.72 1.10; S -1.15 -0.46 -2.38; Ge 2.43 0.77 -1.79"}, "cell 2": {"from_its_crystal_eV": 1.21, "charge_correction_in_that_eV": 0.74, "film's_bonds_changed": {"broken": {"Ge–S": 2}, "made": {"Ge–S": 1}}, "neighbours_Å": "S 2.36, S 2.43, S 2.50, S 2.52, S 2.54", "guest's_Bader_charge_e": 1.39, "cell's_moment_μB": 2.0, "guest's_Hirshfeld_moment_μB": 2.29, "highest_filled_level": {"share_on_the_guest": 0.44}, "atoms_within_3.6_Å_of_the_guest_xyz": "S -0.11 1.56 1.76; S 0.30 -2.22 0.94; S -2.44 -0.54 -0.11; S 2.51 0.04 -0.23; S -0.50 1.96 -1.54; Ge -0.05 3.23 0.34; Ge -2.67 1.24 -1.52; Ge 2.64 -1.92 1.32"}}}, "+3": {"mean_from_its_crystal_eV": {"r²SCAN": 2.29, "r²SCAN+rVV10": 2.29, "PBEsol": 2.22}, "mean_from_the_free_atom_eV": {"r²SCAN": -3.33, "r²SCAN+rVV10": -3.7, "PBEsol": -4.89, "HSE06": -2.94, "DD-PBE0": -2.97}, "r²SCAN_lowest_sites": {"cell 1": {"from_its_crystal_eV": 2.14, "charge_correction_in_that_eV": 1.28, "film's_bonds_changed": {"broken": {"S–S": 2}, "made": {"Ge–S": 1}}, "neighbours_Å": "S 2.07, S 2.34, S 2.36, S 2.59, S 2.65", "guest's_Bader_charge_e": 1.51, "cell's_moment_μB": 1.0, "guest's_Hirshfeld_moment_μB": 0.8, "highest_filled_level": {"share_on_the_guest": 0.44}, "lowest_empty_level": {"share_on_the_guest": 0.33}, "atoms_within_3.6_Å_of_the_guest_xyz": "S -1.77 0.63 0.86; S 0.53 1.80 -1.39; S -0.72 -1.55 -1.63; S 1.70 0.78 1.80; S 0.78 -2.26 1.15; Ge 2.80 -1.18 1.26; S 3.02 -1.21 -0.93"}, "cell 2": {"from_its_crystal_eV": 2.43, "charge_correction_in_that_eV": 1.48, "film's_bonds_changed": {"broken": {"Ge–S": 1}, "made": {"Ge–S": 2}}, "neighbours_Å": "S 2.45, S 2.49, S 2.53, S 2.54, S 2.57, S 2.68, Ge 3.00", "guest's_Bader_charge_e": 1.42, "cell's_moment_μB": 3.0, "guest's_Hirshfeld_moment_μB": 2.29, "lowest_empty_level": {"share_on_the_guest": 0.34}, "atoms_within_3.6_Å_of_the_guest_xyz": "S 0.73 -1.76 1.54; S -0.20 1.55 1.94; S 2.37 0.86 -0.14; S -2.46 -0.62 0.06; S -0.70 2.10 -1.32; S 0.88 -1.60 -1.96; Ge 1.97 0.24 2.24; Ge -2.82 1.21 -1.26; Ge -0.17 3.34 0.56; Ge 2.67 -0.21 -2.11"}}}, "+4": {"mean_from_its_crystal_eV": {"r²SCAN": 4.04, "r²SCAN+rVV10": 4.01, "PBEsol": 3.35}, "mean_from_the_free_atom_eV": {"r²SCAN": -1.58, "r²SCAN+rVV10": -1.97, "PBEsol": -3.77, "HSE06": -0.85, "DD-PBE0": -0.9}, "r²SCAN_lowest_sites": {"cell 1": {"from_its_crystal_eV": 4.05, "charge_correction_in_that_eV": 2.51, "film's_bonds_changed": {"broken": {"S–S": 2}, "made": {"Ge–S": 1}}, "neighbours_Å": "S 2.07, S 2.25, S 2.30, S 2.54, S 2.75", "guest's_Bader_charge_e": 1.58, "cell's_moment_μB": 0, "lowest_empty_level": {"share_on_the_guest": 0.46}, "atoms_within_3.6_Å_of_the_guest_xyz": "S -1.75 0.73 0.84; S 0.50 1.63 -1.47; S -0.81 -1.66 -1.38; S 1.53 0.65 1.93; S 0.70 -2.34 1.25; S 2.88 -1.22 -0.80; Ge 2.72 -1.27 1.39"}, "cell 2": {"from_its_crystal_eV": 4.02, "charge_correction_in_that_eV": 2.72, "film's_bonds_changed": {"broken": {"Ge–S": 2}, "made": {"Ge–S": 2}}, "neighbours_Å": "S 2.16, S 2.26, S 2.36, S 2.45, S 2.50", "guest's_Bader_charge_e": 1.49, "cell's_moment_μB": 0, "lowest_empty_level": {"share_on_the_guest": 0.29}, "atoms_within_3.6_Å_of_the_guest_xyz": "S -0.98 -0.83 -1.73; S 2.08 0.57 -0.69; S -0.69 2.23 -0.38; S -1.63 0.25 1.82; S 1.14 -1.89 1.17; Ge 2.60 -1.63 -0.63; Ge -1.17 1.38 -2.80; Ge -2.49 2.22 1.07"}}}}, "doubts": ["Some of these results are doubtful; see the notes after them."], "notes_on_the_results": {"doubts": ["No lower charge than the stablest was tried.", "At charge 0 in cell 1, the guest binds to or undoes a flaw of the cell's own (Ge with 2 bonds), which may hold some of the charge, and may be rarer in a real film.", "At charge 0 in cell 2, the guest binds to or undoes a flaw of the cell's own (Ge with 3 bonds), which may hold some of the charge, and may be rarer in a real film.", "At charge +1 in cell 1, the guest binds to or undoes a flaw of the cell's own (Ge with 2 bonds), which may hold some of the charge, and may be rarer in a real film.", "At charge +1 in cell 2, the guest binds to or undoes a flaw of the cell's own (Ge with 3 bonds), which may hold some of the charge, and may be rarer in a real film.", "At charge +2 in cell 1, the guest binds to or undoes a flaw of the cell's own (Ge with 2 bonds), which may hold some of the charge, and may be rarer in a real film.", "At charge +2 in cell 2, in r²SCAN, r²SCAN+rVV10 and PBEsol, a hole lies in the film, or in a new bond between its anions.", "At charge +2 in cell 2, the state in r²SCAN, r²SCAN+rVV10, PBEsol, HSE06 and DD-PBE0 has a moment of about 2 μB, but the structure was found with 4.", "At charge +2 in cell 2, the guest binds to or undoes a flaw of the cell's own (Ge with 3 bonds), which may hold some of the charge, and may be rarer in a real film.", "At charge +3 in cell 1, the guest binds to or undoes a flaw of the cell's own (Ge with 2 bonds), which may hold some of the charge, and may be rarer in a real film.", "At charge +3 in cell 2, the guest binds to or undoes a flaw of the cell's own (Ge with 3 bonds), which may hold some of the charge, and may be rarer in a real film.", "At charge +3, the cells' sites rank quite differently in HSE06 and DD-PBE0 than in r²SCAN, so the mean there is probably too high, and its levels unsure.", "At charge +4 in cell 1, the guest binds to or undoes a flaw of the cell's own (Ge with 2 bonds), which may hold some of the charge, and may be rarer in a real film.", "At charge +4 in cell 2, the guest binds to or undoes a flaw of the cell's own (Ge with 3 bonds), which may hold some of the charge, and may be rarer in a real film."]}, "run_times": ["the guest's starting places, by geometry alone, 2 runs: 15 s each on 4 vCPUs (AMD EPYC).", "relaxations with a learned potential, and not DFT, 20 runs (103 atoms): 5 to 20 s each on one shared H100.", "relaxations at each charge, in r²SCAN at the searches' cutoff, in our DFT code, 2 runs (103 atoms): 8,967 to 9,244 s each on 16 vCPUs (AMD EPYC 9755, Intel Xeon).", "single points in r²SCAN, then r²SCAN+rVV10, then PBEsol, with the search for lower states, in our DFT code, 12 runs (102 to 103 atoms): 80 to 1,759 s each on 8 vCPUs (AMD EPYC, Intel Xeon).", "single points in HSE06, then DD-PBE0, with the search for lower states, in our DFT code, 2 runs (102 atoms): 15 to 22 s each on one H200.", "relaxations at each charge, in r²SCAN at the searches' cutoff, in our DFT code (103 atoms): 17,872 s on 4 vCPUs (Intel Xeon).", "single points in HSE06, then DD-PBE0, with the search for lower states, in our DFT code, 5 runs (103 atoms): 42 to 69 s each on one H100.", "relaxations of the film with the guest taken out, in r²SCAN at the searches' cutoff, in our DFT code, 2 runs (102 atoms): 2,827 to 4,049 s each on 4 vCPUs (Intel Xeon).", "single points in r²SCAN, with the search for lower states, in our DFT code, 2 runs (102 atoms): 246 to 539 s each on 8 vCPUs (AMD EPYC, AMD EPYC 9755).", "single points in HSE06, then DD-PBE0, with the search for lower states, in our DFT code, 5 runs (103 atoms): 1,008 to 2,954 s each on 16 vCPUs (AMD EPYC, Intel Xeon).", "the free atom in r²SCAN, in our DFT code (1 atoms): 24 s on 8 vCPUs (AMD EPYC).", "the free atom in r²SCAN+rVV10, in our DFT code (1 atoms): 32 s on 8 vCPUs (AMD EPYC).", "the free atom in PBEsol, in our DFT code (1 atoms): 15 s on 8 vCPUs (AMD EPYC).", "the free atom in HSE06, in our DFT code (1 atoms): 23 s on 8 vCPUs (AMD EPYC).", "the free atom in DD-PBE0, in our DFT code (1 atoms): 25 s on 8 vCPUs (AMD EPYC).", "the guest's own crystal, relaxed in r²SCAN, in our DFT code (1 atoms): 11 s on 8 vCPUs (AMD EPYC).", "the guest's own crystal, relaxed in r²SCAN+rVV10, in our DFT code (1 atoms): 14 s on 8 vCPUs (AMD EPYC).", "the guest's own crystal, relaxed in PBEsol, in our DFT code (1 atoms): 8 s on 8 vCPUs (AMD EPYC)."]}